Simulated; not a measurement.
{"formula": "K2InGaF6", "space_group": "R-3", "property": "Bader charges", "method": {"name": "r²SCAN, with Bader's analysis of the density", "program": "our DFT code", "known_error": "In our tests on over 100 crystals, our DFT code's and VASP's mean charges of an element differed by 0.01 e in the median, and by about 0.3 e at most, in perchlorates, where our DFT code's match a calculation with all the electrons."}, "notes": ["A Bader charge is not an oxidation state: in a salt it's usually smaller, and in an alloy it also counts how the atoms share the space.", "Our own script averages the atoms' charges, and gives any maximum of the density on a bond between two like atoms of a non-metal or metalloid to those atoms.", "The remaining notes are on the crystal's structure and ground state.", "The gap of a halide in r²SCAN is typically 25 to 35% too narrow, by our tests."], "values": {"mean_charges_e": {"K": 0.9, "In": 0.96, "Ga": 2.18, "F": -0.82}, "mean_basin_volumes_Å3": {"K": 20.1, "In": 26.9, "Ga": 6.5, "F": 15.8}}, "structure": {"cell": {"a": 6.357, "c": 14.447}, "sites": [["K", "6c", 0, 0, 0.2606], ["In", "3a", 0, 0, 0], ["Ga", "3b", 0, 0, 0.5], ["F", "18f", 0.0415, 0.2622, 0.5764]], "relaxed_in": "r²SCAN", "starting_structure": "a calculated one from the Alexandria database"}, "ground_state": {"method": "r²SCAN", "program": "our DFT code", "energy_above_hull_meV_per_atom": 66, "magnetic_order": "none"}, "run_times": {"this_property": ["Our DFT code, r²SCAN single point with Bader charges (10 atoms, 6×6×6 k-mesh): 17 s on 4 vCPUs (Intel Xeon)."]}}